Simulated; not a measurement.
{"formula": "MoPd5Au2", "space_group": "I4/mmm", "property": "electric field gradients and quadrupole couplings", "method": {"name": "r²SCAN", "program": "our DFT code", "known_error": "These runs use our DFT code's usual PAW data, as the ground state did."}, "notes": ["The gradients are for atoms at rest. Vzz is the tensor's principal value of largest size. A coupling is the size of eQVzz/h, for the isotope's tabulated quadrupole moment Q (Stone, IAEA, INDC(NDS)-0833, 2021). A site's number counts its element's sites in the structure's order.", "Spin–orbit coupling is left out, which can move the gradients at and beside Au. In our tests it moved some heavy elements' by next to nothing, and Bi's in Bi₂Se₃ by over half.", "The gradients are those of the magnetic state, whose order, uneven filling of the orbitals or slight distortion can give a site a gradient or an asymmetry that the structure's symmetry forbids. Where it makes a site's atoms differ, the largest is given. An NQR line leaves out the hyperfine field of that order, which would split it.", "The remaining notes are on the crystal's structure and ground state.", "r²SCAN can give a metal moments that are too large, or that the real one lacks, and can choose the wrong order."], "caution": "Some of these results are doubtful; see the notes after them.", "values": {"sites": {"Mo": {"Vzz_1e21_V_per_m2": -1.94, "asymmetry": 0.12, "isotope": "95Mo", "quadrupole_coupling_size_MHz": 1.03, "highest_NQR_line_MHz": 0.309}, "Pd1": {"Vzz_1e21_V_per_m2": -9.5, "asymmetry": 0.04, "isotope": "105Pd", "quadrupole_coupling_size_MHz": 152, "highest_NQR_line_MHz": 45.5}, "Pd2": {"Vzz_1e21_V_per_m2": -5.6, "asymmetry": 0.29, "isotope": "105Pd", "quadrupole_coupling_size_MHz": 89.3, "highest_NQR_line_MHz": 26.4}, "Au": {"Vzz_1e21_V_per_m2": 1.96, "asymmetry": 0.16, "Vzz_axis": "along c", "isotope": "197Au", "quadrupole_coupling_size_MHz": 26.0, "highest_NQR_line_MHz": 13.0}}}, "structure": {"cell": {"a": 3.971, "c": 15.789}, "sites": [["Mo", "2a", 0, 0, 0], ["Pd", "2b", 0, 0, 0.5], ["Pd", "8g", 0, 0.5, 0.1176], ["Au", "4e", 0, 0, 0.2529]], "relaxed_in": "r²SCAN", "starting_structure": "a calculated one from the Alexandria database"}, "ground_state": {"method": "r²SCAN", "program": "our DFT code", "energy_above_hull_meV_per_atom": 23, "magnetic_order": "antiferromagnetic"}, "notes_on_the_results": {"notes": ["At Au, a coarser mesh of k-points changes the gradient by 5%.", "By Löwdin's projections in our DFT code, Au's d orbitals hold 9.75 electrons, and dxy + dx²−y² − (dxz + dyz)/2 − dz² is 0.00, with z along the axis of Vzz. These counts move charge from anions to cations, so they compare only between sites with like neighbours, and to about 0.03 electron. A positive imbalance makes Vzz more positive, but uneven p orbitals, which aren't counted, often outweigh it.", "The gradient at Pd1 and Pd2 is what is left of large parts that cancel. In our repeats of gradients over 0.3 × 10²¹ V/m² that passed our other checks, our DFT code's and VASP's sizes differed by over a quarter at 3 of 36 sites of Pd.", "The gradient at Au is less sure than the known error says. Those of linear gold(I) were 11 to 38% too small, and those of square-planar gold(III) up to 1.9 mm/s off, most of all where the measured one is near zero.", "At Mo, Pd1 and Pd2, a coarser mesh of k-points may change the gradient by up to a quarter, or by 0.04 × 10²¹ V/m² where it is small."]}, "run_times": {"this_property": ["Our DFT code, r²SCAN single point with electric field gradients (16 atoms, 768 k-points, spin-polarised): 3.1 min on 16 vCPUs (Intel Xeon).", "Our DFT code, r²SCAN single point with electric field gradients on a coarser k-mesh as a check (16 atoms, 420 k-points, spin-polarised): 2.1 min on 16 vCPUs (Intel Xeon).", "Our DFT code, r²SCAN single point (16 atoms, 400 k-points, spin-polarised): 1.9 min on 16 vCPUs (AMD EPYC).", "Together these used 1.9 vCPU-hours."]}}